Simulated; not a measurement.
{"formula": "LaAg2Ga", "space_group": "Amm2", "property": "plasma frequency and Fermi velocity", "method": {"name": "r²SCAN", "program": "The DFT code and BoltzTraP2 26.3.1", "known_error": "In our tests on 28 metals, its plasma frequencies missed the measured ones by 13% in the median and were mostly too high, most of all in the magnets Fe and FeSn, at 1.7 and 2.6 times the measured."}, "notes": ["BoltzTraP2 interpolated the bands from 505 irreducible k-points. The sums over the Fermi surface are at 300 K, without spin–orbit coupling. The plasma frequency is Drude's, unscreened. All electrons are taken to have one mean free path λ, which isn't calculated. Correlations that make electrons heavier are left out."], "structure": {"cell": {"a": 7.011, "b": 4.648, "c": 10.767}, "sites": [["La", "2a", 0, 0, 0], ["La", "2b", 0.5, 0, 0.1897], ["Ag", "2a", 0, 0, 0.2886], ["Ag", "2b", 0.5, 0, 0.8872], ["Ag", "4c", 0.3034, 0, 0.482], ["Ga", "4c", 0.1882, 0, 0.7231]], "relaxed_in": "r²SCAN", "starting_structure": "a calculated one from the Alexandria database"}, "values": {"plasma_frequency_eV": 3.06, "rms_fermi_velocity_1e5_m_per_s": 3.95, "resistivity_times_mean_free_path_1e-16_ohm_m2": 22.3, "lowest_plasma_frequency_eV": 2.71, "highest_plasma_frequency_eV": 3.29, "resistivity_times_mean_free_path_along_best_axis_1e-16_ohm_m2": 19.6, "resistivity_times_mean_free_path_along_worst_axis_1e-16_ohm_m2": 27.4}, "ground_state": {"method": "r²SCAN", "program": "dft", "energy_above_hull_meV_per_atom": 68, "magnetic_order": "none"}, "notes_on_the_results": {"notes": ["The plasma frequency is 3.29 eV along c, 3.14 along b and 2.71 along a, with a root mean square of 3.06. On their own k-mesh, these sums have 0.50 states per eV and atom at the Fermi level.", "The resistivity times λ is 19.6 × 10⁻¹⁶ Ω m² along c, 21.3 along b and 27.4 along a, with a harmonic mean of 22.3."]}, "run_times": {"this_property": ["r²SCAN single point with band energies (8 atoms, 240 k-points, bands at 90 k-points): 25 s on 4 vCPUs (AMD EPYC).", "r²SCAN single point with band energies, 4 runs (8 atoms, 240 k-points): from 18 s (bands at 505 k-points) to 23 s (bands at 320 k-points) on 16 vCPUs, summing to 79 s.", "BoltzTraP2, band interpolation and Boltzmann transport, 3 runs (8 atoms, 5 bands): from 3 s (90 irreducible k-points) to 4 s (505 irreducible k-points) on 4 vCPUs (Intel Xeon), summing to 10 s.", "Together these used 23 vCPU-minutes."]}}